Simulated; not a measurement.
{"material": "amorphous SiO₂/largely crystalline HfO₂ with an oxide layer of 75% Sr and 25% Ta", "family": "dipole layers between amorphous silica and largely crystalline hafnia", "design": {"dopant": "Sr", "codopant": "Ta", "share": 25}, "added_cations_1e14_per_cm2": {"Sr": 5.44, "Ta": 1.81}, "method": "Learned potentials made this structure. NEP89 quenched the two films, and PET-MAD relaxed them, and then, with every mass set to 25 u, melted the middle of the stack at 5000 K, held it at 3200 K for 4.5 ps, cooled it to 1400 K in 9 ps and then to 100 K, and relaxed it. r²SCAN at 500 eV (PAW, Γ point, dipole correction) then relaxed it for up to 12 steps, towards 0.12 eV/Å. Atoms tagged 0 stayed where the potentials put them, and those tagged 2 moved as one body. The undoped stacks' and crystalline oxides' values were calculated beforehand in the DFT code, with the same PAW files. A threshold shift is the vacuum step of a blank, which is the same stack with a layer of HfO₂, less this stack's.", "check_against_measurements": "This method missed its check: for six elements, differences between mean shifts were 0.32 V off, where 0.25 was allowed and predicting no change gives 0.44. That supports a large change's direction, and not its size. The other quantities are unchecked. Measured with Sr alone, in other stacks: the most negative of five caps of unknown dose (Kirsch et al., Applied Physics Letters, 2008), whose shifts were 0.25 to 0.6 V in size (Sivasubramani et al., VLSI Symposium 2007).", "limits": "There is no silicon channel, gate metal or fixed charge, and the layer was put at the interface by hand. The potentials have no explicit long-range electrostatics. PET-MAD's energies favour large dipoles more than r²SCAN's do, so it probably exaggerates differences between layers. The slab's free faces can set its gap. The melt's height is fixed by an assumed volume for each oxide, which the added thickness mostly repeats.", "note": "This is one small glass. Its step scatters from glass to glass by 0.6 to 1.2 V, depending on the layer, so only the mean of many is a prediction. A state's shares are as the DFT code divides it among the atoms, and another division would give other shares.", "zero_of_the_shifts": "The blank only adds HfO₂ to HfO₂, which should shift nothing, yet its vacuum step lies 0.26 ± 0.05 V from that of the stack with no layer, for an unknown cause. So the zero of these shifts is unsure by about that much, and those from the blank were mostly more negative than the measured ones.", "threshold_shift_of_all_cells_V": {"mean": -0.908, "standard_error": 0.078, "cells": 128, "mean_from_the_stack_with_no_layer": -0.643}, "r2SCAN": {"vacuum_step_hafnia_less_silica_eV": -0.677, "slab_gap_eV": 3.615, "highest_filled_state_shares": {"Si": 0.0, "O": 0.95, "Hf": 0.05, "Sr": 0.0, "Ta": 0.0}, "lowest_empty_state_shares": {"Si": 0.0, "O": 0.44, "Hf": 0.55, "Sr": 0.0, "Ta": 0.0}, "threshold_shift_V": -0.484, "largest_force_left_eV_per_angstrom": 0.083, "dopants": {"Sr": {"effective_coordination_number": 5.78, "oxygen_bond_angstrom": 2.568, "share_of_its_oxygens_on_Si": 0.44, "share_of_its_oxygens_on_Hf": 0.62}, "Ta": {"effective_coordination_number": 4.43, "oxygen_bond_angstrom": 1.919, "share_of_its_oxygens_on_Si": 0.22, "share_of_its_oxygens_on_Hf": 0.56}}, "Si_O_Si_bridges": 40, "oxygens_on_one_Si": 15, "O_O_bonds": 0}, "structure_from_the_learned_potentials": {"cell_angstrom": [10.5, 10.5, 30.0], "elements": "Si Si O O Si O Si O Si Si O O O O O O Si O O Si O O Si O O O O O Si O O O O Si O O Si Si O O Si O Si Si O O Si Si O O O O O O Si O O O O O O O Si O O Si O Si Si O O Si O O O O O O Hf O Hf O O O Hf O O O O O O O Hf O O Hf O O O Hf O Hf Hf Hf Hf O Hf O Hf Hf O Hf O O O O O Hf O O Hf Hf O O Hf Hf O O O O O O O O O Hf Hf O O O Hf O Hf Hf Sr O O Sr O O O O Ta Ta O O Sr Sr Sr O O O Sr", "tags": "0101000011100001110111100100111111100110000111000101011000111001111011102221111221112111112212221111212212212112212121122121211112111222112111121111111111111111111", "positions_angstrom": [[4.026, 0.804, 6.376], [1.952, 2.974, 14.058], [7.85, 9.579, 5.53], [7.774, 6.412, 10.301], [6.425, 9.243, 6.287], [7.815, 1.216, 8.743], [9.622, 6.257, 6.205], [5.628, 2.714, 9.023], [4.358, 7.401, 11.25], [2.417, 2.81, 11.087], [1.386, 6.534, 9.335], [0.784, 2.546, 5.685], [5.471, 4.987, 5.736], [0.204, 5.222, 5.504], [9.85, 6.064, 7.824], [5.26, 7.358, 9.855], [7.013, 2.49, 8.225], [0.938, 0.262, 14.156], [6.724, 6.075, 7.797], [6.433, 6.302, 9.395], [10.028, 4.341, 9.642], [2.762, 2.467, 12.657], [10.117, 3.953, 11.207], [9.876, 7.841, 5.858], [8.093, 5.905, 5.695], [5.37, 8.462, 14.914], [2.8, 4.302, 5.624], [1.184, 4.244, 7.697], [8.238, 6.299, 11.885], [2.265, 4.566, 14.417], [1.87, 9.522, 9.202], [3.692, 3.581, 10.475], [4.215, 4.384, 17.626], [4.705, 3.981, 9.296], [5.763, 4.944, 9.999], [3.598, 0.368, 7.909], [8.024, 10.09, 8.653], [1.561, 8.118, 9.932], [5.121, 8.496, 12.168], [4.524, 2.376, 6.22], [1.084, 0.961, 5.988], [5.212, 10.276, 5.903], [9.383, 9.387, 6.099], [9.32, 9.02, 11.334], [9.537, 2.566, 11.658], [2.112, 1.617, 9.985], [1.238, 4.073, 6.085], [2.177, 0.593, 8.698], [4.113, 4.438, 7.877], [4.024, 6.067, 12.06], [6.049, 7.687, 5.889], [2.817, 7.94, 10.942], [2.629, 0.649, 5.507], [8.327, 9.455, 10.1], [6.518, 1.174, 14.353], [6.734, 9.429, 7.889], [9.28, 9.691, 7.705], [1.032, 0.646, 7.576], [7.504, 3.395, 7.116], [1.286, 3.964, 11.306], [0.204, 8.302, 10.798], [10.432, 10.447, 5.406], [4.257, 4.004, 6.319], [9.613, 10.272, 12.249], [9.9, 6.174, 15.719], [1.823, 9.439, 14.397], [1.084, 8.004, 14.244], [0.467, 5.274, 8.717], [4.88, 9.204, 13.604], [8.675, 7.83, 12.249], [3.252, 9.489, 13.696], [6.55, 6.152, 6.202], [5.478, 9.818, 23.782], [7.944, 8.399, 22.439], [2.928, 9.941, 23.895], [1.415, 4.259, 17.304], [0.264, 7.848, 18.052], [0.092, 1.198, 21.807], [1.068, 0.884, 16.345], [10.451, 9.969, 23.938], [9.78, 1.395, 23.585], [2.416, 2.18, 15.375], [0.137, 8.257, 21.866], [9.883, 3.132, 19.186], [9.547, 4.732, 23.452], [6.665, 4.058, 19.226], [9.62, 1.355, 15.653], [8.031, 6.545, 20.586], [8.016, 2.37, 20.731], [0.107, 4.622, 21.708], [3.04, 6.599, 23.823], [7.968, 4.547, 22.268], [6.333, 1.864, 19.614], [0.543, 3.058, 23.732], [8.413, 6.424, 23.913], [6.7, 10.003, 22.212], [5.594, 2.428, 14.83], [1.762, 2.82, 20.159], [5.35, 5.122, 21.696], [0.972, 4.601, 19.296], [5.508, 1.342, 21.976], [5.896, 8.658, 19.362], [4.183, 8.281, 23.333], [1.873, 3.054, 22.206], [9.675, 1.384, 13.406], [2.696, 8.308, 21.919], [1.584, 10.004, 22.289], [0.96, 6.61, 20.293], [4.235, 1.095, 23.586], [9.587, 1.041, 19.746], [2.522, 1.184, 17.758], [9.605, 8.074, 23.49], [0.353, 6.484, 23.794], [5.498, 8.293, 21.586], [2.773, 4.846, 21.978], [9.259, 9.528, 19.899], [5.76, 1.785, 24.594], [4.675, 4.877, 19.645], [6.62, 10.374, 20.249], [8.63, 3.004, 24.294], [6.909, 6.373, 22.395], [5.748, 3.573, 16.52], [8.019, 0.914, 22.864], [7.34, 4.603, 16.317], [4.302, 4.982, 23.487], [8.433, 4.352, 20.113], [9.426, 8.893, 15.938], [4.634, 4.935, 15.311], [5.662, 1.912, 17.686], [3.459, 3.059, 23.656], [1.752, 10.195, 20.255], [2.817, 5.398, 19.4], [9.627, 5.547, 18.901], [5.531, 6.811, 23.769], [2.713, 1.19, 22.064], [1.666, 6.508, 22.225], [8.422, 10.387, 16.98], [4.321, 9.769, 18.926], [5.991, 4.337, 24.274], [4.442, 2.661, 19.949], [2.947, 1.204, 19.625], [8.01, 1.202, 18.457], [9.723, 7.581, 19.846], [6.82, 2.852, 23.354], [2.612, 7.934, 18.982], [9.634, 5.35, 11.955], [5.111, 6.814, 19.165], [4.598, 0.001, 16.579], [5.534, 0.201, 13.499], [10.371, 0.482, 17.932], [7.193, 5.781, 12.958], [1.927, 9.524, 16.074], [0.318, 7.651, 16.165], [2.92, 5.011, 16.278], [7.084, 8.963, 17.775], [7.733, 1.753, 13.506], [5.291, 4.299, 12.998], [9.54, 3.85, 16.533], [7.237, 6.903, 15.318], [0.364, 2.984, 13.863], [2.362, 6.756, 16.47], [7.003, 0.349, 15.66], [1.603, 6.247, 12.642]]}, "structure_after_r2SCAN": {"cell_angstrom": [10.5, 10.5, 30.0], "elements": "Si Si O O Si O Si O Si Si O O O O O O Si O O Si O O Si O O O O O Si O O O O Si O O Si Si O O Si O Si Si O O Si Si O O O O O O Si O O O O O O O Si O O Si O Si Si O O Si O O O O O O Hf O Hf O O O Hf O O O O O O O Hf O O Hf O O O Hf O Hf Hf Hf Hf O Hf O Hf Hf O Hf O O O O O Hf O O Hf Hf O O Hf Hf O O O O O O O O O Hf Hf O O O Hf O Hf Hf Sr O O Sr O O O O Ta Ta O O Sr Sr Sr O O O Sr", "tags": "0101000011100001110111100100111111100110000111000101011000111001111011102221111221112111112212221111212212212112212121122121211112111222112111121111111111111111111", "positions_angstrom": [[4.026, 0.804, 6.376], [1.95, 3.08, 13.944], [7.85, 9.579, 5.53], [7.788, 6.445, 10.269], [6.425, 9.243, 6.287], [7.815, 1.216, 8.743], [9.622, 6.257, 6.205], [5.628, 2.714, 9.023], [4.369, 7.424, 11.141], [2.419, 2.838, 11.029], [1.394, 6.531, 9.316], [0.784, 2.546, 5.685], [5.471, 4.987, 5.736], [0.204, 5.222, 5.504], [9.85, 6.064, 7.824], [5.237, 7.342, 9.733], [7.023, 2.498, 8.237], [1.078, 0.385, 13.992], [6.724, 6.075, 7.797], [6.447, 6.305, 9.377], [9.992, 4.349, 9.602], [2.736, 2.483, 12.584], [10.148, 3.964, 11.157], [9.876, 7.841, 5.858], [8.093, 5.905, 5.695], [5.437, 8.55, 14.728], [2.8, 4.302, 5.624], [1.184, 4.244, 7.697], [8.257, 6.306, 11.846], [2.298, 4.667, 14.218], [1.845, 9.533, 9.176], [3.714, 3.594, 10.455], [4.295, 4.39, 17.414], [4.729, 3.995, 9.288], [5.802, 4.938, 9.998], [3.598, 0.368, 7.909], [8.024, 10.09, 8.653], [1.554, 8.124, 9.89], [5.191, 8.522, 11.988], [4.524, 2.376, 6.22], [1.084, 0.961, 5.988], [5.212, 10.276, 5.903], [9.383, 9.387, 6.099], [9.332, 9.011, 11.316], [9.649, 2.527, 11.53], [2.11, 1.637, 9.951], [1.238, 4.073, 6.085], [2.177, 0.593, 8.698], [4.113, 4.438, 7.877], [4.037, 6.099, 11.952], [6.049, 7.687, 5.889], [2.833, 7.98, 10.867], [2.629, 0.649, 5.507], [8.329, 9.453, 10.096], [6.596, 1.224, 14.134], [6.734, 9.429, 7.889], [9.28, 9.691, 7.705], [1.032, 0.646, 7.576], [7.507, 3.397, 7.122], [1.32, 4.031, 11.201], [0.199, 8.278, 10.757], [10.432, 10.447, 5.406], [4.257, 4.004, 6.319], [9.657, 10.253, 12.224], [10.015, 6.23, 15.458], [1.939, 9.54, 14.206], [1.176, 8.124, 14.026], [0.467, 5.274, 8.717], [4.973, 9.276, 13.401], [8.695, 7.827, 12.239], [3.357, 9.611, 13.486], [6.55, 6.152, 6.202], [5.563, 9.833, 23.529], [8.029, 8.414, 22.186], [3.013, 9.956, 23.642], [1.48, 4.303, 17.09], [0.376, 7.882, 17.815], [0.179, 1.217, 21.555], [1.19, 0.938, 16.189], [10.536, 9.984, 23.685], [9.865, 1.41, 23.332], [2.454, 2.356, 15.28], [0.212, 8.271, 21.608], [9.966, 3.162, 18.942], [9.632, 4.747, 23.199], [6.754, 4.077, 18.97], [9.682, 1.378, 15.468], [8.13, 6.557, 20.34], [8.108, 2.408, 20.504], [0.195, 4.634, 21.45], [3.124, 6.614, 23.57], [8.053, 4.562, 22.015], [6.442, 1.896, 19.38], [0.628, 3.073, 23.478], [8.498, 6.439, 23.66], [6.784, 10.018, 21.959], [5.634, 2.437, 14.629], [1.847, 2.83, 19.906], [5.44, 5.125, 21.448], [1.05, 4.632, 19.065], [5.592, 1.357, 21.723], [5.987, 8.68, 19.117], [4.268, 8.296, 23.08], [1.958, 3.069, 21.953], [9.738, 1.417, 13.307], [2.781, 8.323, 21.666], [1.669, 10.019, 22.036], [1.048, 6.626, 20.042], [4.32, 1.11, 23.333], [9.697, 1.071, 19.526], [2.654, 1.199, 17.551], [9.69, 8.089, 23.237], [0.438, 6.499, 23.541], [5.572, 8.314, 21.327], [2.858, 4.861, 21.725], [9.336, 9.544, 19.615], [5.845, 1.8, 24.34], [4.761, 4.892, 19.416], [6.712, 10.392, 19.997], [8.715, 3.019, 24.041], [6.994, 6.388, 22.142], [5.825, 3.612, 16.306], [8.104, 0.929, 22.611], [7.405, 4.653, 16.09], [4.387, 4.997, 23.234], [8.52, 4.383, 19.864], [9.51, 8.931, 15.728], [4.69, 4.941, 15.099], [5.774, 1.936, 17.447], [3.544, 3.074, 23.403], [1.837, 10.216, 20.006], [2.911, 5.425, 19.166], [9.709, 5.58, 18.634], [5.616, 6.826, 23.516], [2.798, 1.205, 21.811], [1.751, 6.523, 21.971], [8.515, 10.438, 16.757], [4.411, 9.782, 18.703], [6.076, 4.352, 24.02], [4.542, 2.688, 19.72], [3.058, 1.225, 19.416], [8.113, 1.228, 18.238], [9.816, 7.599, 19.601], [6.905, 2.867, 23.101], [2.709, 7.959, 18.748], [9.637, 5.34, 11.914], [5.234, 6.824, 18.921], [4.727, 0.012, 16.381], [5.673, 0.242, 13.229], [10.48, 0.52, 17.718], [7.202, 5.789, 12.899], [2.052, 9.584, 15.876], [0.42, 7.706, 15.932], [2.991, 5.038, 16.084], [7.134, 8.998, 17.497], [7.806, 1.853, 13.316], [5.33, 4.313, 12.83], [9.613, 3.922, 16.276], [7.298, 6.998, 15.203], [0.36, 3.094, 13.772], [2.448, 6.791, 16.253], [7.099, 0.385, 15.422], [1.618, 6.301, 12.516]]}, "run_times": ["melt and quench of 2 cells with the learned potential PET-MAD, 64 runs (163 atoms): 2,571 to 5,003 s each on 4 vCPUs (AMD EPYC, Intel Xeon).", "r²SCAN relaxation, 128 runs (163 atoms): 130 to 856 s each on 16 vCPUs (AMD EPYC, Intel Xeon).", "HSE06 single point, 4 runs (163 atoms): 419 to 709 s each on 16 vCPUs (AMD EPYC, Intel Xeon)."]}